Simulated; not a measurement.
{"series": "Fluorite oxides with 2 Gd on cation sites, 1 Si on cation sites and 1 anion vacancy, in a cell of 32 formula units, stress-free", "what_changes": "the host", "about": "These values are gathered from the members' own records, and the series may have further members that aren't given here. A pair of members is compared in the methods that have both. The methods disagree on it if two put it in opposite orders, each by more than any stated margin, and it's otherwise too close to tell if one is within that margin. Signs are counted likewise. A percentage is null where the mean size is within the margin. Agreement between methods doesn't show that they're right.", "quantities": [{"quantity": "the monoclinic (P2₁/c) phase's energy over the polar phase's, in meV per formula unit", "methods_and_checks": ["DFT, from structures that the learned potential PET-MAD proposed. Each semilocal functional has its own relaxations, and any other method is a single point on those of r²SCAN+rVV10. The nearest checks against measurements follow, for r²SCAN+rVV10. The tetragonal phase's energy over the monoclinic's at 0 K, against the heats of that change in hot HfO2 and ZrO2: 28% too high on 2 values (mark 30%); the change is 98% off. This missed our marks. Whether the dopants with which one lab found a high remanent polarisation (Y, La, Sr, Ba, Nd, Sm and Er) favour polar over monoclinic HfO2, at 6.25%, more than those with a low one (Al, Ga, In, Mg, Co and Ni): 42 of 42 pairs go the right way. This met our marks. The order within either group wasn't tested. Which way HfO2's phases move with more Y, Sr, Ba, Mg or Ce, against experiment: 5 of 6 go the right way. This met our marks. The wrong one is Mg's."], "members": [{"member": "Hf0.5Zr0.5O2", "r²SCAN+rVV10": -22.2, "r²SCAN": -40.6, "PBEsol": -42.0, "LDA": -27.9, "HSE06": -54.5}, {"member": "HfO2", "r²SCAN+rVV10": -29.4, "r²SCAN": -47.3, "PBEsol": -45.6, "LDA": -33.0, "HSE06": -56.9}, {"member": "ZrO2", "r²SCAN+rVV10": -18.5, "r²SCAN": -36.0, "PBEsol": -36.7, "LDA": -21.2, "HSE06": -51.3}], "agreement": {"margin": 2.0, "all methods": {"on_each_member's_sign": {"agree": 3, "disagree": 0}, "on_each_pair's_order": {"agree": 3, "disagree": 0}}, "r²SCAN against r²SCAN+rVV10": {"on_each_member's_sign": {"agree": 3, "disagree": 0}, "on_each_pair's_order": {"agree": 3, "disagree": 0}, "mean_difference": -17.9, "mean_absolute_difference_as_percent_of_the_mean_size": 76.7, "mean_absolute_difference_in_changes_between_members_as_percent_of_their_mean_size": 8.3}, "PBEsol against r²SCAN+rVV10": {"on_each_member's_sign": {"agree": 3, "disagree": 0}, "on_each_pair's_order": {"agree": 3, "disagree": 0}, "mean_difference": -18.1, "mean_absolute_difference_as_percent_of_the_mean_size": 77.3, "mean_absolute_difference_in_changes_between_members_as_percent_of_their_mean_size": 33.0}, "LDA against r²SCAN+rVV10": {"on_each_member's_sign": {"agree": 3, "disagree": 0}, "on_each_pair's_order": {"agree": 3, "disagree": 0}, "mean_difference": -4.0, "mean_absolute_difference_as_percent_of_the_mean_size": 17.1, "mean_absolute_difference_in_changes_between_members_as_percent_of_their_mean_size": 27.5}, "HSE06 against r²SCAN+rVV10": {"on_each_member's_sign": {"agree": 3, "disagree": 0}, "on_each_pair's_order": {"agree": 3, "disagree": 0}, "mean_difference": -30.9, "mean_absolute_difference_as_percent_of_the_mean_size": 132.1, "mean_absolute_difference_in_changes_between_members_as_percent_of_their_mean_size": 48.6}}}, {"quantity": "the tetragonal (P4₂/nmc) phase's energy over the polar phase's, in meV per formula unit", "methods_and_checks": ["DFT, from structures that the learned potential PET-MAD proposed. Each semilocal functional has its own relaxations, and any other method is a single point on those of r²SCAN+rVV10. The nearest checks against measurements follow, for r²SCAN+rVV10. The tetragonal phase's energy over the monoclinic's at 0 K, against the heats of that change in hot HfO2 and ZrO2: 28% too high on 2 values (mark 30%); the change is 98% off. This missed our marks. Whether the dopants with which one lab found a high remanent polarisation (Y, La, Sr, Ba, Nd, Sm and Er) favour polar over monoclinic HfO2, at 6.25%, more than those with a low one (Al, Ga, In, Mg, Co and Ni): 42 of 42 pairs go the right way. This met our marks. The order within either group wasn't tested. Which way HfO2's phases move with more Y, Sr, Ba, Mg or Ce, against experiment: 5 of 6 go the right way. This met our marks. The wrong one is Mg's."], "members": [{"member": "Hf0.5Zr0.5O2", "note": "Its own record lists a doubt. Of the Hf and Zr that could have eight bonds in the tetragonal cell, fewer keep them in r²SCAN (51%) than in r²SCAN+rVV10 (83%). So that cell has distorted there, and part of the difference between the functionals is one of structure.", "r²SCAN+rVV10": -17.7, "PBEsol": -17.6, "LDA": -31.8, "HSE06": -14.4}, {"member": "HfO2", "note": "Its own record lists a doubt. The cell that is listed as tetragonal is so only on average. It has distorted with the cell's own period, and only 47% of the Hf and Zr that could have eight bonds keep them. An undistorted tetragonal phase would lie higher.", "r²SCAN+rVV10": -10.0, "r²SCAN": -9.9, "PBEsol": -8.7, "LDA": -13.2, "HSE06": -13.4}, {"member": "ZrO2", "r²SCAN+rVV10": -35.5, "r²SCAN": -28.6, "PBEsol": -33.6, "LDA": -51.5, "HSE06": -27.2}]}, {"quantity": "the polar phase's gap, in eV", "methods_and_checks": ["DFT, from structures that the learned potential PET-MAD proposed. Each semilocal functional has its own relaxations, and any other method is a single point on those of r²SCAN+rVV10. The gap counts a defect's level. The nearest checks against measurements follow. The HSE06 gap, against a film of Hf0.5Zr0.5O2: 6% too high on 1 value (mark 10%). This met our marks."], "members": [{"member": "Hf0.5Zr0.5O2", "r²SCAN+rVV10": 4.14, "r²SCAN": 4.18, "PBEsol": 3.67, "LDA": 3.67, "HSE06": 5.25}, {"member": "HfO2", "r²SCAN+rVV10": 4.48, "r²SCAN": 4.53, "PBEsol": 3.95, "LDA": 3.92, "HSE06": 5.61}, {"member": "ZrO2", "r²SCAN+rVV10": 4.12, "r²SCAN": 4.14, "PBEsol": 3.64, "LDA": 3.65, "HSE06": 5.22}], "agreement": {"margin": 0.03, "all methods": {"on_each_member's_sign": {"agree": 3, "disagree": 0}, "on_each_pair's_order": {"agree": 2, "disagree": 0, "too_close_to_tell": 1}}, "r²SCAN against r²SCAN+rVV10": {"on_each_member's_sign": {"agree": 3, "disagree": 0}, "on_each_pair's_order": {"agree": 2, "disagree": 0, "too_close_to_tell": 1}, "mean_difference": 0.0367, "mean_absolute_difference_as_percent_of_the_mean_size": 0.9, "mean_absolute_difference_in_changes_between_members_as_percent_of_their_mean_size": 8.3}, "PBEsol against r²SCAN+rVV10": {"on_each_member's_sign": {"agree": 3, "disagree": 0}, "on_each_pair's_order": {"agree": 2, "disagree": 0, "too_close_to_tell": 1}, "mean_difference": -0.493, "mean_absolute_difference_as_percent_of_the_mean_size": 11.6, "mean_absolute_difference_in_changes_between_members_as_percent_of_their_mean_size": 16.7}, "LDA against r²SCAN+rVV10": {"on_each_member's_sign": {"agree": 3, "disagree": 0}, "on_each_pair's_order": {"agree": 2, "disagree": 0, "too_close_to_tell": 1}, "mean_difference": -0.5, "mean_absolute_difference_as_percent_of_the_mean_size": 11.8, "mean_absolute_difference_in_changes_between_members_as_percent_of_their_mean_size": 25.0}, "HSE06 against r²SCAN+rVV10": {"on_each_member's_sign": {"agree": 3, "disagree": 0}, "on_each_pair's_order": {"agree": 2, "disagree": 0, "too_close_to_tell": 1}, "mean_difference": 1.11, "mean_absolute_difference_as_percent_of_the_mean_size": 26.2, "mean_absolute_difference_in_changes_between_members_as_percent_of_their_mean_size": 8.3}}}, {"quantity": "the barrier to uniform reversal by the tetragonal structure, in meV per formula unit", "methods_and_checks": ["DFT, from structures that the learned potential PET-MAD proposed. Each semilocal functional has its own relaxations, and any other method is a single point on those of r²SCAN+rVV10. A barrier is its top over the starting state, so it leaves out the larger climb from any lower structure on the way. Barriers have no measured values. The nearest checks against measurements follow, for r²SCAN+rVV10. The steepest slope of a uniform reversal's energy against its polarisation, on the route where it's least, against the coercive fields along c of (111) HfO2 films with Ce, Y or Zr: 7.7 times as large on 5 values (mark 50%). This missed our marks. Films switch by nuclei and moving walls."], "members": [{"member": "Hf0.5Zr0.5O2", "r²SCAN+rVV10": 45.8, "r²SCAN": 44.7, "PBEsol": 42.1, "LDA": 39.4, "HSE06": 44.5}, {"member": "HfO2", "r²SCAN+rVV10": 55.0, "r²SCAN": 53.8, "PBEsol": 52.0, "LDA": 50.2, "HSE06": 52.3}, {"member": "ZrO2", "r²SCAN+rVV10": 37.2, "r²SCAN": 37.4, "PBEsol": 33.8, "LDA": 30.9, "HSE06": 37.0}], "agreement": {"margin": 2.0, "all methods": {"on_each_member's_sign": {"agree": 3, "disagree": 0}, "on_each_pair's_order": {"agree": 3, "disagree": 0}}, "r²SCAN against r²SCAN+rVV10": {"on_each_member's_sign": {"agree": 3, "disagree": 0}, "on_each_pair's_order": {"agree": 3, "disagree": 0}, "mean_difference": -0.7, "mean_absolute_difference_as_percent_of_the_mean_size": 1.8, "mean_absolute_difference_in_changes_between_members_as_percent_of_their_mean_size": 7.9}, "PBEsol against r²SCAN+rVV10": {"on_each_member's_sign": {"agree": 3, "disagree": 0}, "on_each_pair's_order": {"agree": 3, "disagree": 0}, "mean_difference": -3.37, "mean_absolute_difference_as_percent_of_the_mean_size": 7.3, "mean_absolute_difference_in_changes_between_members_as_percent_of_their_mean_size": 3.9}, "LDA against r²SCAN+rVV10": {"on_each_member's_sign": {"agree": 3, "disagree": 0}, "on_each_pair's_order": {"agree": 3, "disagree": 0}, "mean_difference": -5.83, "mean_absolute_difference_as_percent_of_the_mean_size": 12.7, "mean_absolute_difference_in_changes_between_members_as_percent_of_their_mean_size": 9.0}, "HSE06 against r²SCAN+rVV10": {"on_each_member's_sign": {"agree": 3, "disagree": 0}, "on_each_pair's_order": {"agree": 3, "disagree": 0}, "mean_difference": -1.4, "mean_absolute_difference_as_percent_of_the_mean_size": 3.0, "mean_absolute_difference_in_changes_between_members_as_percent_of_their_mean_size": 14.0}}}, {"quantity": "the barrier to uniform reversal across the cation planes, in meV per formula unit", "methods_and_checks": ["DFT, from structures that the learned potential PET-MAD proposed. Each semilocal functional has its own relaxations, and any other method is a single point on those of r²SCAN+rVV10. A barrier is its top over the starting state, so it leaves out the larger climb from any lower structure on the way. Barriers have no measured values. The nearest checks against measurements follow, for r²SCAN+rVV10. The steepest slope of a uniform reversal's energy against its polarisation, on the route where it's least, against the coercive fields along c of (111) HfO2 films with Ce, Y or Zr: 7.7 times as large on 5 values (mark 50%). This missed our marks. Films switch by nuclei and moving walls."], "members": [{"member": "Hf0.5Zr0.5O2", "r²SCAN+rVV10": 135.6, "r²SCAN": 147.5, "PBEsol": 133.3, "LDA": 129.6, "HSE06": 163.9}, {"member": "HfO2", "r²SCAN+rVV10": 147.3, "r²SCAN": 160.5, "PBEsol": 144.3, "LDA": 139.0, "HSE06": 175.9}, {"member": "ZrO2", "r²SCAN+rVV10": 122.1, "r²SCAN": 134.5, "PBEsol": 120.8, "LDA": 117.0, "HSE06": 152.8}], "agreement": {"margin": 2.0, "all methods": {"on_each_member's_sign": {"agree": 3, "disagree": 0}, "on_each_pair's_order": {"agree": 3, "disagree": 0}}, "r²SCAN against r²SCAN+rVV10": {"on_each_member's_sign": {"agree": 3, "disagree": 0}, "on_each_pair's_order": {"agree": 3, "disagree": 0}, "mean_difference": 12.5, "mean_absolute_difference_as_percent_of_the_mean_size": 9.3, "mean_absolute_difference_in_changes_between_members_as_percent_of_their_mean_size": 5.2}, "PBEsol against r²SCAN+rVV10": {"on_each_member's_sign": {"agree": 3, "disagree": 0}, "on_each_pair's_order": {"agree": 3, "disagree": 0}, "mean_difference": -2.2, "mean_absolute_difference_as_percent_of_the_mean_size": 1.6, "mean_absolute_difference_in_changes_between_members_as_percent_of_their_mean_size": 6.7}, "LDA against r²SCAN+rVV10": {"on_each_member's_sign": {"agree": 3, "disagree": 0}, "on_each_pair's_order": {"agree": 3, "disagree": 0}, "mean_difference": -6.47, "mean_absolute_difference_as_percent_of_the_mean_size": 4.8, "mean_absolute_difference_in_changes_between_members_as_percent_of_their_mean_size": 12.7}, "HSE06 against r²SCAN+rVV10": {"on_each_member's_sign": {"agree": 3, "disagree": 0}, "on_each_pair's_order": {"agree": 3, "disagree": 0}, "mean_difference": 29.2, "mean_absolute_difference_as_percent_of_the_mean_size": 21.6, "mean_absolute_difference_in_changes_between_members_as_percent_of_their_mean_size": 9.5}}}, {"quantity": "the barrier on the lowest free path found, in meV per formula unit", "methods_and_checks": ["DFT, from structures that the learned potential PET-MAD proposed. Each semilocal functional has its own relaxations, and any other method is a single point on those of r²SCAN+rVV10. A barrier is its top over the starting state, so it leaves out the larger climb from any lower structure on the way. On a free path the rows of atoms needn't reverse in step, so its barrier depends on the cell's size. The main method is r²SCAN+rVV10. The other methods have only the saddle that is highest in the main one. Barriers have no measured values. The nearest checks against measurements follow, for r²SCAN+rVV10. The steepest slope of a uniform reversal's energy against its polarisation, on the route where it's least, against the coercive fields along c of (111) HfO2 films with Ce, Y or Zr: 7.7 times as large on 5 values (mark 50%). This missed our marks. Films switch by nuclei and moving walls."], "members": [{"member": "Hf0.5Zr0.5O2", "note": "The free path began as the route with the layers changing roles. Its own record lists a doubt. On the route with the layers changing roles, in r²SCAN+rVV10, r²SCAN and PBEsol, an atom ends on another site than its own, as when it fills a vacancy. That hop is part of the route's energies and of the charge that it moves.", "r²SCAN+rVV10": 26.4, "r²SCAN": 22.9, "PBEsol": 22.7, "LDA": 22.8, "HSE06": 22.5}, {"member": "HfO2", "note": "No value, for a reason that its own record gives."}, {"member": "ZrO2", "note": "Its rows are in step at its top. Not every route had a reversed state to search towards.", "r²SCAN+rVV10": 35.9, "r²SCAN": 36.0, "PBEsol": 31.2, "LDA": 30.1, "HSE06": 35.1}], "agreement": {"margin": 2.0, "all methods": {"on_each_member's_sign": {"agree": 2, "disagree": 0}, "on_each_pair's_order": {"agree": 1, "disagree": 0}}, "r²SCAN against r²SCAN+rVV10": {"on_each_member's_sign": {"agree": 2, "disagree": 0}, "on_each_pair's_order": {"agree": 1, "disagree": 0}, "mean_difference": -1.7, "mean_absolute_difference_as_percent_of_the_mean_size": 5.8, "mean_absolute_difference_in_changes_between_members_as_percent_of_their_mean_size": 37.9}, "PBEsol against r²SCAN+rVV10": {"on_each_member's_sign": {"agree": 2, "disagree": 0}, "on_each_pair's_order": {"agree": 1, "disagree": 0}, "mean_difference": -4.2, "mean_absolute_difference_as_percent_of_the_mean_size": 13.5, "mean_absolute_difference_in_changes_between_members_as_percent_of_their_mean_size": 10.5}, "LDA against r²SCAN+rVV10": {"on_each_member's_sign": {"agree": 2, "disagree": 0}, "on_each_pair's_order": {"agree": 1, "disagree": 0}, "mean_difference": -4.7, "mean_absolute_difference_as_percent_of_the_mean_size": 15.1, "mean_absolute_difference_in_changes_between_members_as_percent_of_their_mean_size": 23.2}, "HSE06 against r²SCAN+rVV10": {"on_each_member's_sign": {"agree": 2, "disagree": 0}, "on_each_pair's_order": {"agree": 1, "disagree": 0}, "mean_difference": -2.35, "mean_absolute_difference_as_percent_of_the_mean_size": 7.5, "mean_absolute_difference_in_changes_between_members_as_percent_of_their_mean_size": 32.6}}}, {"quantity": "the polarisation that reverses by the tetragonal structure, in μC/cm²", "methods_and_checks": ["DFT, from structures that the learned potential PET-MAD proposed. Each semilocal functional has its own relaxations, and any other method is a single point on those of r²SCAN+rVV10. The nearest checks against measurements follow, for r²SCAN+rVV10. The polarisation by the tetragonal route, against spontaneous ones inferred from Y-doped HfO2 films: 12% off on 3 values (mark 20%). This met our marks. That polarisation, against √3 times the remanent one of (111) HfO2 films with Ce, Y or Zr: 2.1 times as large on 5 values (mark 20%); the changes are 46% off; 2 of 2 go the right way. This missed our marks. A remanent value counts only the part of a film that is polar and switches."], "members": [{"member": "Hf0.5Zr0.5O2", "r²SCAN+rVV10": 43.3, "r²SCAN": 42.0, "PBEsol": 44.5, "LDA": 45.8}, {"member": "HfO2", "r²SCAN+rVV10": 45.2, "r²SCAN": 43.7, "PBEsol": 46.0, "LDA": 48.0}, {"member": "ZrO2", "r²SCAN+rVV10": 41.3, "r²SCAN": 40.1, "PBEsol": 43.0, "LDA": 43.5}], "agreement": {"margin": 0.3, "all methods": {"on_each_member's_sign": {"agree": 3, "disagree": 0}, "on_each_pair's_order": {"agree": 3, "disagree": 0}}, "r²SCAN against r²SCAN+rVV10": {"on_each_member's_sign": {"agree": 3, "disagree": 0}, "on_each_pair's_order": {"agree": 3, "disagree": 0}, "mean_difference": -1.33, "mean_absolute_difference_as_percent_of_the_mean_size": 3.1, "mean_absolute_difference_in_changes_between_members_as_percent_of_their_mean_size": 7.7}, "PBEsol against r²SCAN+rVV10": {"on_each_member's_sign": {"agree": 3, "disagree": 0}, "on_each_pair's_order": {"agree": 3, "disagree": 0}, "mean_difference": 1.23, "mean_absolute_difference_as_percent_of_the_mean_size": 2.9, "mean_absolute_difference_in_changes_between_members_as_percent_of_their_mean_size": 23.1}, "LDA against r²SCAN+rVV10": {"on_each_member's_sign": {"agree": 3, "disagree": 0}, "on_each_pair's_order": {"agree": 3, "disagree": 0}, "mean_difference": 2.5, "mean_absolute_difference_as_percent_of_the_mean_size": 5.8, "mean_absolute_difference_in_changes_between_members_as_percent_of_their_mean_size": 15.4}}}, {"quantity": "the polarisation that reverses across the cation planes, in μC/cm²", "methods_and_checks": ["DFT, from structures that the learned potential PET-MAD proposed. Each semilocal functional has its own relaxations, and any other method is a single point on those of r²SCAN+rVV10. The nearest checks against measurements follow, for r²SCAN+rVV10. The polarisation by the tetragonal route, against spontaneous ones inferred from Y-doped HfO2 films: 12% off on 3 values (mark 20%). This met our marks. That polarisation, against √3 times the remanent one of (111) HfO2 films with Ce, Y or Zr: 2.1 times as large on 5 values (mark 20%); the changes are 46% off; 2 of 2 go the right way. This missed our marks. A remanent value counts only the part of a film that is polar and switches."], "members": [{"member": "Hf0.5Zr0.5O2", "r²SCAN+rVV10": 71.2, "r²SCAN": 72.0, "PBEsol": 70.6, "LDA": 71.0}, {"member": "HfO2", "r²SCAN+rVV10": 70.7, "r²SCAN": 71.6, "PBEsol": 70.3, "LDA": 70.3}, {"member": "ZrO2", "r²SCAN+rVV10": 71.8, "r²SCAN": 72.4, "PBEsol": 71.1, "LDA": 72.1}], "agreement": {"margin": 0.3, "all methods": {"on_each_member's_sign": {"agree": 3, "disagree": 0}, "on_each_pair's_order": {"agree": 2, "disagree": 0, "too_close_to_tell": 1}}, "r²SCAN against r²SCAN+rVV10": {"on_each_member's_sign": {"agree": 3, "disagree": 0}, "on_each_pair's_order": {"agree": 3, "disagree": 0}, "mean_difference": 0.767, "mean_absolute_difference_as_percent_of_the_mean_size": 1.1, "mean_absolute_difference_in_changes_between_members_as_percent_of_their_mean_size": 27.3}, "PBEsol against r²SCAN+rVV10": {"on_each_member's_sign": {"agree": 3, "disagree": 0}, "on_each_pair's_order": {"agree": 2, "disagree": 0, "too_close_to_tell": 1}, "mean_difference": -0.567, "mean_absolute_difference_as_percent_of_the_mean_size": 0.8, "mean_absolute_difference_in_changes_between_members_as_percent_of_their_mean_size": 27.3}, "LDA against r²SCAN+rVV10": {"on_each_member's_sign": {"agree": 3, "disagree": 0}, "on_each_pair's_order": {"agree": 3, "disagree": 0}, "mean_difference": -0.1, "mean_absolute_difference_as_percent_of_the_mean_size": 0.4, "mean_absolute_difference_in_changes_between_members_as_percent_of_their_mean_size": 63.6}}}]}